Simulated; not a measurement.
{"formula": "CaHgO2", "space_group": "R-3m", "property": "shifts of the vibrations at Γ with pressure", "method": {"name": "harmonic modes at Γ, from force constants by perturbation theory in r²SCAN, in cells with 2% less and more volume, with the shape and atoms relaxed", "program": "The DFT code, with our own scripts for the modes and their slopes", "known_error": "In our tests on 14 insulators without moments, half of 62 measured slopes, all under 10 cm⁻¹ per GPa, were met within 0.4, and nine in ten within 1.1."}, "notes": ["A Grüneisen parameter is −d ln ν/d ln V, and a slope is that times the frequency over the bulk modulus, both at zero pressure and 0 K.", "In our tests, two codes' Grüneisen parameters differed by up to 0.15 for lines above 170 cm⁻¹, and mostly by up to 0.4 for those from 90 to 150, and none under 90 was compared. For a line near 90 cm⁻¹ that pressure softens fast, they were −5.9 and −4.4.", "Polar modes are taken at their transverse frequencies.", "The values leave out spin–orbit coupling.", "The remaining notes are on the crystal's structure and ground state.", "The gap in r²SCAN is typically 20 to 30% too narrow, by our tests."], "structure": {"cell": {"a": 3.575, "c": 18.699}, "sites": [["Ca", "3a", 0, 0, 0], ["Hg", "3b", 0, 0, 0.5], ["O", "6c", 0, 0, 0.3949]], "relaxed_in": "r²SCAN", "starting_structure": "a calculated one from the Materials Project"}, "values": {"highest_mode_slope_cm-1_per_GPa": 7.4, "highest_mode_gruneisen_parameter": 0.76, "least_gruneisen_parameter_of_modes_from_50_cm-1": 0.1, "modes": [{"frequency_cm-1": 119, "symmetry": "Eu", "allowed_in": "infrared", "gruneisen_parameter": 0.1, "slope_cm-1_per_GPa": 0.1, "kinetic_energy_and_motion": "Ca 56%, Hg 26%, O 18%"}, {"frequency_cm-1": 249, "symmetry": "Eg", "allowed_in": "Raman", "gruneisen_parameter": 1.53, "slope_cm-1_per_GPa": 5.6, "kinetic_energy_and_motion": "O 100%; turns HgO₂ groups"}, {"frequency_cm-1": 260, "symmetry": "A2u", "allowed_in": "infrared", "gruneisen_parameter": 1.24, "slope_cm-1_per_GPa": 4.7, "kinetic_energy_and_motion": "Ca 85%"}, {"frequency_cm-1": 313, "symmetry": "Eu", "allowed_in": "infrared", "gruneisen_parameter": 1.65, "slope_cm-1_per_GPa": 7.6, "kinetic_energy_and_motion": "O 70%, Ca 29%; bends HgO₂ groups"}, {"frequency_cm-1": 614, "symmetry": "A2u", "allowed_in": "infrared", "gruneisen_parameter": 0.73, "slope_cm-1_per_GPa": 6.5, "kinetic_energy_and_motion": "O 87%; stretches Hg–O antisymmetrically"}, {"frequency_cm-1": 667, "symmetry": "A1g", "allowed_in": "Raman", "gruneisen_parameter": 0.76, "slope_cm-1_per_GPa": 7.4, "kinetic_energy_and_motion": "O 100%; stretches Hg–O symmetrically"}], "bulk_modulus_GPa": 69, "percent_change_of_axes_for_1_percent_of_volume": {"a": 0.47, "c": 0.06}}, "ground_state": {"method": "r²SCAN", "program": "dft", "energy_above_hull_meV_per_atom": 0, "magnetic_order": "none"}, "notes_on_the_results": {"notes": ["A separate calculation of its harmonic spectrum, by frozen waves, found no imaginary mode at its own wavevectors."]}, "run_times": {"this_property": ["r²SCAN relaxation in a fixed cell, 5 runs (4 atoms, 578 k-points): from 7 s (1 step) to 11 s (3 steps) on 4 vCPUs (AMD EPYC), summing to 42 s.", "r²SCAN DFPT Γ-point phonons with their ground state, 3 runs (4 atoms, 196 k-points): 18 to 19 s each on 4 vCPUs (Intel Xeon), summing to 56 s.", "Together these used 6.5 vCPU-minutes."]}}